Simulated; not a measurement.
{"formula": "C18H18O4S2", "space_group": "C2", "property": "refractive index and optical absorption", "method": {"name": "r²SCAN+rVV10 by independent particles, moved to HSE06's gap, without excitons, local fields, phonons or spin–orbit coupling", "program": "dft", "known_error": "In our tests on three crystals of molecules or rare-gas atoms the refractive index was 6 to 9% too high, partly because their relaxed cells are denser than the measured ones."}, "notes": ["Local fields, which are strong in a molecule or a molecular ion, would lower the index most along its bonds, and can halve the birefringence, though they hardly changed a carbonate's.", "The onsets rest on HSE06's gap, which is too narrow in such crystals, and leave out excitons, which lower a real edge and so take back much of that error, or reverse it. In our two tests, that gap lay 0.3 and 0.4 eV above the measured edge of absorption.", "Coordinates of k are in the reciprocal axes of the conventional cell.", "The remaining notes are on the crystal's structure and ground state.", "In a crystal of molecules, the gap in r²SCAN+rVV10 was typically 35 to 45% narrower than by G₀W₀ in our tests."], "structure": {"cell": {"a": 14.954, "b": 5.077, "c": 12.361, "beta": 121.04}, "sites": [["C", "4c", 0.0437, 0, 0.2656], ["C", "4c", 0.0586, 0.2591, 0.5274], ["C", "4c", 0.0747, 0.1845, 0.2091], ["C", "4c", 0.1171, 0.8212, 0.3498], ["C", "4c", 0.1496, 0.7259, 0.0189], ["C", "4c", 0.1776, 0.1947, 0.2355], ["C", "4c", 0.2063, 0.3886, 0.1701], ["C", "4c", 0.2195, 0.827, 0.3777], ["C", "4c", 0.2473, 0.5138, 0.6778], ["H", "4c", 0.0362, 0.9943, 0.7555], ["H", "4c", 0.0194, 0.3255, 0.1425], ["H", "4c", 0.0758, 0.2831, 0.4523], ["H", "4c", 0.0904, 0.07, 0.5738], ["H", "4c", 0.0947, 0.6753, 0.3954], ["H", "4c", 0.0838, 0.8606, 0.9763], ["H", "4c", 0.156, 0.6237, 0.9456], ["H", "4c", 0.2223, 0.8293, 0.0812], ["H", "4c", 0.227, 0.182, 0.5571], ["O", "4c", 0.1265, 0.5412, 0.0894], ["O", "4c", 0.2065, 0.908, 0.8144], ["S", "4c", 0.1173, 0.5234, 0.642]], "relaxed_in": "r²SCAN+rVV10", "starting_structure": "a measured one from the Crystallography Open Database"}, "values": {"refractive_index_at_long_wavelengths": 1.83, "electronic_permittivity": 3.34, "refractive_index_at_589_nm": 1.89, "refractive_index_at_589_nm_by_polarisation": {"at 15° from c": 1.75, "along b": 1.83, "at 16° from a": 2.09}, "birefringence_at_long_wavelengths": 0.285, "birefringence_at_589_nm": 0.335, "abbe_number": 16, "onset_of_direct_absorption_at_1_per_μm_eV": 3.57, "onset_above_band_gap_eV": 0.16, "onset_of_direct_absorption_at_10_per_μm_eV": 3.63, "direct_absorption_at_589_nm_per_μm": 0, "efficiency_of_an_ideal_solar_cell_0.5_μm_thick_by_direct_absorption_percent": 1.0}, "ground_state": {"method": "r²SCAN+rVV10", "program": "dft", "energy_above_hull_meV_per_atom": 179, "magnetic_order": "none"}, "notes_on_the_results": {"notes": ["Every transition is moved up by 0.75 eV, which makes the least direct gap 3.57 eV, as in HSE06. The band gap in HSE06 is 3.41 eV, and without phonons nothing is absorbed between the two.", "The transition across r²SCAN+rVV10's least direct gap, at a point near k = (0.55, 0, −0.52), is weak: its Kane energy 2|p|²/m is 0.27 eV, as a mean over polarisations. The first transition at that point whose mean Kane energy is 1 eV or more lies 1.12 eV higher. But absorption is strong just above that gap, so the transition across the least direct gap doesn't describe the edge.", "Some polarisation reaches 1 per μm at 3.57 eV, and at 3.97 eV all of them do, a spread of 0.40 eV. The first polarisation lies at 59° from a and the last at 26° from c, 88° apart.", "Up to 11 eV, the mean ε₂, smoothed by 0.1 eV, has 7 peaks, of which the lowest in energy and the most prominent are 2.5 at 3.8 eV, 2.5 at 4.7 eV, 6.4 at 5.2 eV and 3.0 at 6.2 eV.", "The remaining notes are on the crystal's structure and ground state.", "Its volume ends 8% smaller than in the measured structure from which it began. The calculation leaves out thermal and zero-point expansion."]}, "run_times": {"this_property": ["HSE06 single point with band energies (42 atoms, 30 k-points, bands at 6 k-points): 2.1 min on 16 vCPUs (Intel Xeon).", "r²SCAN+rVV10 single point with independent-particle optics (42 atoms, 48 k-points, 12-point k-mesh for the optics, 163 bands, k·p interpolation between the k-points): 47 s on 16 vCPUs (Intel Xeon).", "r²SCAN+rVV10 single point with independent-particle optics (42 atoms, 48 k-points, 1 k-point for the optics, 59 empty bands): 25 s on 16 vCPUs (AMD EPYC).", "Together these used 52 vCPU-minutes."]}}